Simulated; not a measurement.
{"formula": "EuS", "space_group": "Fm-3m", "property": "relaxed structure and ground state", "method": {"name": "rev-vdW-DF2", "program": "VASP 6.6.1", "in_general": "The crystal is relaxed with density functional theory in VASP, a plane-wave PAW code, using rev-vdW-DF2, a nonlocal van der Waals functional, with spin. DFT starts from a learned potential's guess (PET-MAD or PET-OMat) where that lies near the starting structure, and from the starting structure too where the guess goes far. A few collinear magnetic orders are tried wherever a moment survives, and the relaxation keeps the starting symmetry unless such an order lowers it. All this is at 0 K, for perfectly ordered crystals, without zero-point energy, spin–orbit coupling or a Hubbard U. VASP gives the energies, forces and stresses, and our own optimiser moves the atoms and the cell, with the stress corrected for the finite cutoff.", "caveats": ["The ground state's runs didn't search the filling of the open d or f shell, so a state of lower energy, perhaps with a gap, may have been missed."]}, "caution": "Some of these results are doubtful; see the notes after them.", "structure": {"cell": {"a": 5.794}, "sites": [["Eu", "4a", 0, 0, 0], ["S", "4b", 0.5, 0.5, 0.5]], "relaxed_in": "rev-vdW-DF2", "starting_structure": "a measured one from the Crystallography Open Database", "before_relaxation": {"space_group": "Fm-3m", "cell": {"a": 5.969}, "sites": [["Eu", "4a", 0, 0, 0], ["S", "4b", 0.5, 0.5, 0.5]]}}, "values": {"volume_Å3_per_atom": 24.32, "density_g_per_cm3": 6.28, "formation_energy_eV_per_atom": -2.302, "band_gap_eV": 0.0, "magnetic_order": "ferromagnetic", "net_spin_moment_μB_per_formula_unit": 6.94, "largest_atomic_spin_moment_μB": 6.69}, "measured": ["Measured at an unlisted temperature: a = 5.969 Å (Nowacki, Zeitschrift für Kristallographie, 1938; COD 8104348). Cells that old were often given in kX units, and so may be 0.2% too short. The relaxed volume is 8.5% smaller."], "notes_on_the_results": {"notes": ["Relaxed EuS: space group Fm-3m, 2 atoms in the primitive cell, 24.32 Å³ per atom, 6.28 g/cm³", "Neighbours: Eu has 6 S at 2.90 Å [EuS₆ octahedron]. S has 6 Eu at 2.90 Å.", "Formation energy: −2.302 eV per atom, from bcc Eu (space group Im-3m, antiferromagnetic in rev-vdW-DF2) and orthorhombic S₈ (space group Fddd).", "Magnetism: ferromagnetic, with a net moment of 6.94 μB per formula unit (μ₀M = 1.664 T). The pairs that S bridges at over 140° are Eu–S–Eu at 5.79 Å (180°). The moments within atomic spheres, whose radii are about 0.4 of each atom's shortest bond and so grow with it, are Eu 6.69, S −0.06 μB.", "This is the lowest state found from five collinear starts. On the structure relaxed from parallel spins, rougher runs with fewer k-points give the states these energies in meV per Eu, by the share of Eu–Eu pairs that are opposed: parallel, 0; 1/3 at 4.10 Å and 1/3 at 5.79 Å, +14.1; 2/3 at 4.10 Å and none at 5.79 Å, +23; half at 4.10 Å and all at 5.79 Å, +30. With each relaxed and with the full k-points, the best other state of short period lies 22 meV per Eu higher. An order that turns over less often, as with two layers up and two down, or unevenly, as with one spin in four, lies closer to parallel spins, at +14.0 meV per Eu with the full k-points, but isn't counted as the best other state. The list leaves out further states, from +32 up.", "Band gap (rev-vdW-DF2): none, as the valence and conduction bands overlap, by at least 0.53 eV. The density of states at the Fermi level, averaged over about 0.1 eV, is 0.60 per eV per atom. Its spin polarisation is 80%, in favour of the majority spin. But rev-vdW-DF2 puts europium's filled 4f states too high, which often closes a gap, and makes what is said of the two spins unreliable. The electrons here nearly fill whole bands, so the real crystal may well be a semiconductor."], "on_the_method": {"caveats": ["The density of states at the Fermi level, averaged over about 0.1 eV, is 0.60 per eV per atom. Its spin polarisation is 80%, in favour of the majority spin. But rev-vdW-DF2 puts europium's filled 4f states too high, which often closes a gap, and makes what is said of the two spins unreliable."]}}, "run_times": {"this_calculation": ["VASP, rev-vdW-DF2 single point, 8 runs (spin-polarised): from 22 s (2 atoms, 1,024 k-points, light settings) to 6.3 min (8 atoms, 864 k-points) on 16 vCPUs, summing to 14 min.", "The learned potential PET-OMat, finite-difference Hessian to precondition DFT's relaxation, 5 runs: from 6 s (2 atoms) to 10 s (4 atoms) on 4 vCPUs (AMD EPYC), summing to 43 s.", "VASP, rev-vdW-DF2 relaxation, 5 runs (spin-polarised): from 76 s (2 atoms, 1,024 k-points, 3 steps) to 12 min (8 atoms, 864 k-points, 4 steps) on 16 vCPUs (AMD EPYC), summing to 23 min.", "VASP, rev-vdW-DF2 single point with band energies (2 atoms, 3,456 k-points, bands at 96 k-points, spin-polarised): 73 s on 16 vCPUs (AMD EPYC).", "Together these used 10 vCPU-hours."]}}